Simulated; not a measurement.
{"title": "S in place of N, by its depth in GaN(11-20)", "sort": "surface segregation", "process": "epitaxy on GaN from the vapour, or its doping, pretreatment or contamination", "equation": "S (deep) + N (shallow) → S (shallow) + N (deep)", "surface": "GaN(11-20): the unreconstructed a-plane. It is clean.", "series": [{"series": "surface segregation, as the dopant changes (its sublattice: anion sites; crystal: GaN; face: (11-20); cover: none)", "what_changes": "the dopant", "here": "S"}, {"series": "surface segregation, as the face changes (dopant: S; its sublattice: anion sites; crystal: GaN; cover: none)", "what_changes": "the face", "here": "(11-20)"}, {"series": "surface segregation, as the crystal changes (dopant: S; its sublattice: anion sites; face: (11-20); cover: none)", "what_changes": "the crystal", "here": "GaN"}], "method": {"slab": "The slab has 8 atomic layers, and was built at the bulk's r²SCAN+rVV10 lattice constants. Its lowest layer is held, as is the underside's ending of H. The top's reconstruction and cover were chosen, and weren't tested against others. The dopant was relaxed from the lattice's sites, and from those with four neighbours in the lattice also with one bond stretched. No other form, such as an interstitial, was searched for. For this record DFT relaxed all but the 32 held atoms of the slab's 144 (Ga₆₄N₆₃H₁₆S), in a periodic cell of 11.01 by 10.35 Å at 90° (1.14 nm²) that is 25 Å high.", "dft": "Plane-wave PAW DFT in our DFT code, with a cutoff of 510 eV (around which the plane waves fade out), a 2×2 mesh of k-points shifted from Γ by 0.5 and 0.5 of a step, Gaussian smearing of 0.02 eV and a dipole correction. Structures were converged on r²SCAN+rVV10's own forces, to 0.03 eV/Å unless a doubt says otherwise, by our optimiser, in which a learned potential only chooses the next point. Each energy is then a single point with a search for lower electronic states, magnetic ones included. The values in HSE06-D3(BJ), rev-vdW-DF2, RPBE and ωB97M-V are such single points on r²SCAN+rVV10's structures, and not those methods' own minima or saddles. RPBE has no dispersion term, so can put a state that dispersion binds, as it does a large adsorbed molecule, far too high. The values on a finer k-mesh are single points on the same structures.", "search": "Each slab was relaxed by DFT from the built lattice, with no search for rebuilt forms, so a lower form may exist.", "warnings": "The optimiser's points go through the program's interface for dynamics, which can warn of a trajectory's energy whenever the search jumps to an unrelated structure. A real change of electronic state at a given structure shows against its single point, and is then listed as a doubt."}, "known_errors": ["This sort of step missed our check against measurements. Against 6 measured segregation enthalpies on Si(001) and Ge(001), r²SCAN+rVV10 was off by 0.29 eV on average (53% of their mean size), and too low in 4. On the same structures the error was 0.30 eV (53%) in HSE06-D3(BJ), 0.26 eV (47%) in rev-vdW-DF2, 0.28 eV (51%) in RPBE. Of 9 differences over 0.3 eV between those cases, r²SCAN+rVV10 had the right sign in 8, and was off by 0.39 eV (72%) on average. The references are all one laboratory's, from growth that may not have reached equilibrium, and no compound was checked.", "On our structures, mostly of non-metals, VASP's single points repeated 133 of r²SCAN+rVV10's barriers to 0.008 eV on average (1% of their mean size), and 159 reaction energies to 0.012 eV (1%). A finer k-mesh moved such values by under 0.01 eV on average (under 1%), and by 0.17 eV at most.", "Segregation energies can depend more on the k-mesh than that average, where the dopant gives a carrier. A dopant can also give its carrier to the surface's own states, and its energy then needn't have levelled off by the deep reference's layer.", "Energies are electronic ones, extrapolated to no smearing, with no zero-point, thermal or entropy terms and no spin–orbit coupling. They hold for this slab and coverage, and the slab's size wasn't varied for this case."], "doubts": ["Some of these results are doubtful; see the notes after them."], "values": [{"quantity": "segregation energy to the top atomic layer", "definition": "The neutral slab's energy with the S atom there, less that with it in the fifth atomic layer, so it's negative where the shallower site is favoured. There is one S atom to 114 Å² of the face, so neither state is the dilute bulk's. A state whose carrier was spread out was also relaxed from the structure and moments of one in which it's trapped.", "eV": {"r²SCAN+rVV10": -2.62, "HSE06-D3(BJ)": -2.67, "rev-vdW-DF2": -2.32, "RPBE": -2.37, "r²SCAN+rVV10 on a finer k-mesh": -2.48}, "agreement": "The slab's 3 methods with dispersion agree on the sign, and span 0.35 eV, or 13% of r²SCAN+rVV10's value. RPBE, without dispersion, has the same sign as r²SCAN+rVV10."}, {"quantity": "segregation energy to the second atomic layer", "definition": "As for the value before, at this site.", "eV": {"r²SCAN+rVV10": -1.13, "HSE06-D3(BJ)": -1.24, "rev-vdW-DF2": -0.88, "RPBE": -0.94, "r²SCAN+rVV10 on a finer k-mesh": -0.99}, "agreement": "The slab's 3 methods with dispersion agree on the sign, and span 0.36 eV, or 32% of r²SCAN+rVV10's value. RPBE, without dispersion, has the same sign as r²SCAN+rVV10."}, {"quantity": "segregation energy to the third atomic layer", "definition": "As for the value before, at this site.", "eV": {"r²SCAN+rVV10": -0.53, "HSE06-D3(BJ)": -0.61, "rev-vdW-DF2": -0.33, "RPBE": -0.35, "r²SCAN+rVV10 on a finer k-mesh": -0.39}, "agreement": "The slab's 3 methods with dispersion agree on the sign, and span 0.28 eV, or 53% of r²SCAN+rVV10's value. RPBE, without dispersion, has the same sign as r²SCAN+rVV10."}, {"quantity": "segregation energy to the fourth atomic layer", "definition": "As for the value before, at this site.", "eV": {"r²SCAN+rVV10": -0.26, "HSE06-D3(BJ)": -0.35, "rev-vdW-DF2": -0.05, "RPBE": -0.06, "r²SCAN+rVV10 on a finer k-mesh": -0.13}, "agreement": "The slab's 3 methods with dispersion agree on the sign, and span 0.30 eV, or 115% of r²SCAN+rVV10's value. RPBE, without dispersion, has the same sign as r²SCAN+rVV10."}], "notes": ["HSE06-D3(BJ)'s values are less sure, since the program warned of the state “S in the fifth atomic layer” (gap may close)."], "states": {"about": "All of these are r²SCAN+rVV10's, unless a key names another method. An atom's number is its place in the cell, and a bonded neighbour is any atom within about 1.3 times the sum of the covalent radii, which at a saddle can be a mere contact. Atoms' moments are Hirshfeld's. A slab's gap and edges are those of the whole thin slab at its k-points, surface states and underside included, so they aren't the material's own. Those points omit Γ, so they can overstate even the slab's gap, and serve only to compare states. The dipole is the whole cell's, and is positive where its positive end is on top.", "each": [{"state": "S in the top atomic layer", "formula": "Ga₆₄N₆₃H₁₆S", "forms_relaxed_by_dft": 1, "bonded_neighbours_Å": {"S7": "Ga10 2.22, Ga25 2.34, Ga5 2.41"}, "bader_charges_e": {"S7": -0.95}, "moments_muB": {"cell": 1.0, "Ga5": 0.56}, "gap_eV": {"r²SCAN+rVV10": 1.1, "HSE06-D3(BJ)": 1.58}, "band_edges_from_the_vacuum_eV": {"r²SCAN+rVV10": {"highest_filled": -4.46, "lowest_empty": -3.36}, "HSE06-D3(BJ)": {"highest_filled": -4.56, "lowest_empty": -2.98}}, "dipole_e_Å": -0.04, "positions_Å": "Ga5 4.53 2.28 18.66; S7 4.39 4.67 18.95; Ga10 6.38 5.36 18.25; Ga25 3.60 5.22 16.81"}, {"state": "S in the second atomic layer", "formula": "Ga₆₄N₆₃H₁₆S", "forms_relaxed_by_dft": 2, "bonded_neighbours_Å": {"S24": "Ga26 2.23, Ga22 2.25, Ga42 2.28, Ga10 2.51"}, "bader_charges_e": {"S24": -1.04}, "moments_muB": {"cell": 1.0, "Ga10": 0.62}, "gap_eV": {"r²SCAN+rVV10": 1.3, "HSE06-D3(BJ)": 1.82}, "band_edges_from_the_vacuum_eV": {"r²SCAN+rVV10": {"highest_filled": -4.73, "lowest_empty": -3.42}, "HSE06-D3(BJ)": {"highest_filled": -4.87, "lowest_empty": -3.05}}, "dipole_e_Å": -0.13, "positions_Å": "Ga10 6.08 5.43 19.11; Ga22 7.35 2.34 16.92; S24 7.27 4.59 17.07; Ga26 9.39 5.25 16.91; Ga42 6.33 5.27 15.11"}, {"state": "S in the third atomic layer", "formula": "Ga₆₄N₆₃H₁₆S", "forms_relaxed_by_dft": 3, "bonded_neighbours_Å": {"S39": "Ga57 2.23, Ga42 2.26, Ga37 2.27, Ga25 2.34"}, "bader_charges_e": {"S39": -1.07}, "moments_muB": {"cell": 1.0, "Ga10": 0.52}, "gap_eV": {"r²SCAN+rVV10": 0.62, "HSE06-D3(BJ)": 0.99}, "band_edges_from_the_vacuum_eV": {"r²SCAN+rVV10": {"highest_filled": -4.11, "lowest_empty": -3.49}, "HSE06-D3(BJ)": {"highest_filled": -4.1, "lowest_empty": -3.11}}, "dipole_e_Å": -0.27, "positions_Å": "Ga25 3.55 5.30 17.30; Ga37 4.60 2.29 15.26; S39 4.55 4.56 15.31; Ga42 6.68 5.28 15.29; Ga57 3.55 5.28 13.45"}, {"state": "S in the fourth atomic layer", "formula": "Ga₆₄N₆₃H₁₆S", "forms_relaxed_by_dft": 2, "bonded_neighbours_Å": {"S56": "Ga74 2.24, Ga58 2.25, Ga54 2.26, Ga42 2.31"}, "bader_charges_e": {"S56": -1.06}, "moments_muB": {"cell": 1.0, "Ga10": 0.57}, "gap_eV": {"r²SCAN+rVV10": 0.67, "HSE06-D3(BJ)": 1.09}, "band_edges_from_the_vacuum_eV": {"r²SCAN+rVV10": {"highest_filled": -4.21, "lowest_empty": -3.54}, "HSE06-D3(BJ)": {"highest_filled": -4.25, "lowest_empty": -3.16}}, "dipole_e_Å": -0.43, "positions_Å": "Ga42 6.27 5.29 15.62; Ga54 7.34 2.29 13.69; S56 7.31 4.55 13.70; Ga58 9.44 5.28 13.69; Ga74 6.29 5.29 11.85"}, {"state": "S in the fifth atomic layer", "formula": "Ga₆₄N₆₃H₁₆S", "forms_relaxed_by_dft": 3, "bonded_neighbours_Å": {"S71": "Ga89 2.24, Ga74 2.25, Ga69 2.27, Ga57 2.27"}, "bader_charges_e": {"S71": -1.06}, "moments_muB": {"cell": 1.0}, "gap_eV": {"r²SCAN+rVV10": 0.08, "HSE06-D3(BJ)": 0.18}, "band_edges_from_the_vacuum_eV": {"HSE06-D3(BJ)": {"highest_filled": -3.25, "lowest_empty": -3.07}}, "dipole_e_Å": -0.37, "positions_Å": "Ga57 3.53 5.29 13.98; Ga69 4.59 2.27 12.09; S71 4.58 4.54 12.11; Ga74 6.70 5.29 12.09; Ga89 3.53 5.29 10.28"}]}, "notes_on_the_results": {"doubts": ["In the deep reference the dopant's carrier is spread out, while with the dopant in some shallower sites it's trapped on one other atom. Those values include that trapping, which a hybrid tends to favour."]}, "run_times": ["r²SCAN+rVV10 relaxation in our DFT code, with the learned potential PET-MAD choosing the steps, 11 runs (144 atoms): 285 to 1,028 s each on 16 vCPUs (AMD EPYC, Intel Xeon).", "r²SCAN+rVV10 single point in our DFT code, with a search for lower electronic states, 11 runs (144 atoms): 266 to 1,280 s each on 16 vCPUs (AMD EPYC 9755, Intel Xeon).", "rev-vdW-DF2 single point in our DFT code, with a search for lower electronic states, 5 runs (144 atoms): 164 to 429 s each on 16 vCPUs (AMD EPYC, AMD EPYC 9755, Intel Xeon).", "RPBE single point in our DFT code, with a search for lower electronic states, 5 runs (144 atoms): 264 to 937 s each on 16 vCPUs (AMD EPYC 9755, Intel Xeon).", "HSE06-D3(BJ) single point in our DFT code, with a search for lower electronic states, 5 runs (144 atoms): 26 to 30 s each on one H100.", "r²SCAN+rVV10 single point in our DFT code, with a search for lower electronic states, 5 runs (144 atoms): 377 to 503 s each on 60 vCPUs (AMD EPYC).", "ωB97M-V single point in our DFT code, with a search for lower electronic states (144 atoms): 68 s on one H100."]}